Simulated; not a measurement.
{"formula": "NaCu2NbS4", "space_group": "Ama2", "property": "spin–orbit splittings at the band edges", "method": {"name": "r²SCAN with spin–orbit coupling", "program": "dft", "known_error": "In our tests on 11 semiconductors with no atom heavier than tellurium, r²SCAN's split-off energies were typically 5% under the measured ones (in Carrier and Wei, arXiv:cond-mat/0403409), while its gaps are usually too narrow, and its spin splittings have had only one test against measurement (Sakano et al., arXiv:1205.3005)."}, "notes": ["The bands, and so the gap, were made self-consistent with spin–orbit coupling, with no atom moved.", "Coordinates of k are in the reciprocal axes of the conventional cell.", "The remaining notes are on the crystal's structure and ground state.", "r²SCAN puts Cu's and Ag's filled d levels too high, so such a compound's gap is typically 0.6 to 1.1 eV too narrow, and can close."], "caution": "The crystal's structure or ground state is in some doubt; see the notes after the results.", "structure": {"cell": {"a": 7.528, "b": 18.346, "c": 5.541}, "sites": [["Na", "4b", 0.25, 0.1707, 0], ["Cu", "4a", 0, 0, 0.0819], ["Cu", "4b", 0.25, 0.3971, 0.0678], ["Nb", "4b", 0.25, 0.3895, 0.5658], ["S", "4b", 0.25, 0.2934, 0.3071], ["S", "4b", 0.25, 0.4958, 0.3329], ["S", "8c", 0.0046, 0.3961, 0.8148]], "relaxed_in": "r²SCAN", "starting_structure": "a measured one from the Crystallography Open Database"}, "values": {"r²SCAN_gap_without_the_coupling_eV": 1.92, "r²SCAN_gap_with_the_coupling_eV": 1.91, "valence_top_at": "zone-boundary point k = (0, 1, 0)", "conduction_bottom_at": "near k = (0, 0.02, 0.48)", "valence_spin_splitting_meV": 0, "valence_spin_splitting_coefficient_α_eV_Å": "under 0.05", "conduction_spin_splitting_meV": 0}, "ground_state": {"method": "r²SCAN", "program": "dft", "energy_above_hull_meV_per_atom": 24, "magnetic_order": "none"}, "notes_on_the_results": {"notes": ["Without the coupling, neither edge is a threefold level that lies clear of the other bands, so no split-off energy is given.", "Spins at the valence edge: the band's two branches lie within 1 meV of each other. Near the zone-boundary point k = (0, 1, 0) they have no splitting that is linear in k, or one with a coefficient under 0.05 eV Å. The fit gives about 0.006, which is too small to be resolved here.", "Spins at the conduction edge: the band's two branches lie within 1 meV of each other. The edge lies 0.166 Å⁻¹ from the zone-boundary point k = (0, 0.5, 0.5), where time reversal makes them meet, and 4.7 meV lower than the band there. That is more than the splitting, so the edge has been moved by something else, and no linear coefficient describes it. Close to that point the band's branches part by 2αk, with α of 0.06 eV Å along [1 0 0], under 0.05 roughly along [0 0 1], and next to nothing at right angles to both, which doesn't count as the edge's.", "The remaining notes are on the crystal's structure and ground state.", "The crystal's relaxation moved far from the starting structure."]}, "run_times": {"this_property": ["r²SCAN+SOC single point with band energies (16 atoms, 24 k-points, with a search for the band edges over many further k-points): 98 s on 16 vCPUs (AMD EPYC)."]}}